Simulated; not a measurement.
{"material": "amorphous Si₀.₈Dy₀.₂O₁.₉ on 4H-SiC", "family": "amorphous insulators on GaN and silicon carbide", "design": {"channel": "4H-SiC", "host": "Si", "guest": "Dy", "share": 0.2, "nitrogen": 0}, "what": "one cell of amorphous Si₀.₈Dy₀.₂O₁.₉", "formula": "Dy8O76Si32", "method": "Quenched from the melt with the learned potential PET-MAD, which also gave the vibrations, and relaxed with its cell in r²SCAN (our DFT code). The gap with vibrations is from one snapshot, so its difference from the gap at rest is noisy. A gap is at Γ. It passes over one filled level for every 20 anions, and up to as many empty ones that are spread over fewer than ten atoms. The optical permittivity is from r²SCAN in VASP.", "check_against_measurements": {"summary": "Barriers for holes were compared with 18 photoemission values from three groups, mostly of simple oxides on GaN. A change of insulator within one group's values was 0.63 eV off, against 1.03 eV for predicting no change, but among the metal oxides alone it was hardly better than predicting no change. Barriers for electrons failed the same check (1.6 eV off, no better than no change), and oxynitrides, the interface's own dipole and the other properties are unchecked.", "properties": {"barrier for holes": {"bar": "missed, with an error in a change of 0.63 eV, where 0.5 was allowed and predicting no change gives 1.03", "least_change_taken_as_resolved": "0.65 eV"}}, "failed": {"barrier for electrons": "an error in a change of 1.63 eV, against a bar of 0.50 and 1.60 for predicting no change"}}, "known_limit": "Against 12 measured cases on GaN and SiC, ten of this method's conduction edges were within about 0.8 eV, as often high as low. MgO's was about 3 eV too low, and that of an oxide of Al and Ti 1.5 eV too high. So a change in the barrier for electrons between insulators was no better than predicting none. Where our DFT code holds a lanthanide's 4f shell in the core, it uses pslibrary's PAW files with an added f projector. That projector was set by agreement with VASP, so a repeat in VASP isn't wholly independent.", "caveats": ["The learned potential treated Dy as Y. DFT has Dy with its 4f shell in the core, so the edges leave out any 4f levels.", "By our own rule, a cell is partly crystallised if its cations' strongest Bragg peak is over half a perfect crystal's. Glassy ones have 0.15 to 0.4 of it, and some lie between.", "The hybrid's gaps of these glasses can miss those of real films by about 2 eV either way. Silica's is 9.9 eV against a measured 8.9 (Afanas'ev and Stesmans, 2000), and MgO's barriers on GaN are 2.3 eV for holes and 0.1 for electrons, against a measured 1.2 and 2.8 (Supardan and colleagues, 2019)."], "quench_ps": 13.8, "partly_crystallised": false, "density_g_cm3": 3.465, "optical_permittivity_zz": 2.458, "gap_ev": {"r2scan": 4.823, "hse06": 5.945, "dielectric_dependent_pbe0": 8.257, "dielectric_dependent_pbe0_with_vibrations": 8.177}, "cations": {"Dy": {"anions_around": 6.75, "median_bond_angstrom": 2.361}, "Si": {"anions_around": 4.0, "median_bond_angstrom": 1.622}}, "largest_force_left_ev_angstrom": 0.045, "structure_from_learned_potential": {"lattice_angstrom": [[11.808, 0.0, 0.0], [0.0, 11.808, 0.0], [0.0, 0.0, 11.808]], "sites_fractional": [["Dy", 0.9493, 0.0894, 0.5898], ["O", 0.5477, 0.2273, 0.1039], ["O", 0.5313, 0.5497, 0.2753], ["O", 0.7564, 0.2553, 0.0291], ["O", 0.3592, 0.675, 0.3477], ["O", 0.1919, 0.9854, 0.7985], ["Si", 0.8626, 0.5505, 0.3755], ["Dy", 0.7273, 0.193, 0.8131], ["O", 0.193, 0.5711, 0.7016], ["Si", 0.8422, 0.1878, 0.118], ["O", 0.1918, 0.2206, 0.9241], ["O", 0.1589, 0.6865, 0.4854], ["Si", 0.2235, 0.3364, 0.8578], ["Si", 0.267, 0.0325, 0.6935], ["O", 0.3301, 0.1587, 0.7095], ["O", 0.7934, 0.0914, 0.6705], ["O", 0.6296, 0.6403, 0.9611], ["Si", 0.0975, 0.0618, 0.2715], ["O", 0.0171, 0.8835, 0.9056], ["O", 0.3376, 0.9442, 0.2197], ["Si", 0.2796, 0.69, 0.0037], ["Dy", 0.7475, 0.9051, 0.7311], ["O", 0.9165, 0.4398, 0.436], ["O", 0.2523, 0.864, 0.4107], ["Dy", 0.864, 0.9278, 0.9958], ["Si", 0.0651, 0.8131, 0.2344], ["O", 0.1607, 0.724, 0.2664], ["O", 0.7306, 0.5281, 0.3601], ["O", 0.9232, 0.5834, 0.2572], ["O", 0.388, 0.2908, 0.5017], ["O", 0.5695, 0.1586, 0.4563], ["O", 0.9202, 0.2882, 0.1791], ["O", 0.232, 0.0219, 0.0331], ["O", 0.1219, 0.4347, 0.5373], ["Si", 0.4222, 0.2113, 0.8072], ["Si", 0.6414, 0.3239, 0.0734], ["O", 0.4072, 0.679, 0.9622], ["O", 0.7768, 0.5398, 0.64], ["O", 0.8748, 0.6529, 0.4703], ["Si", 0.2373, 0.7285, 0.3837], ["Si", 0.1465, 0.4911, 0.0508], ["O", 0.1004, 0.1701, 0.1921], ["Si", 0.4282, 0.2719, 0.1608], ["O", 0.8161, 0.3476, 0.762], ["O", 0.3685, 0.9451, 0.6722], ["O", 0.194, 0.68, 0.8961], ["Si", 0.315, 0.9236, 0.0844], ["Dy", 0.0194, 0.7904, 0.5557], ["O", 0.9822, 0.0568, 0.3514], ["O", 0.3588, 0.3353, 0.8311], ["Dy", 0.5637, 0.8176, 0.986], ["Si", 0.3069, 0.9725, 0.3482], ["Si", 0.2207, 0.6905, 0.7636], ["Si", 0.5805, 0.7991, 0.4983], ["O", 0.8723, 0.7481, 0.664], ["Si", 0.4385, 0.8286, 0.6984], ["O", 0.6942, 0.9264, 0.0994], ["O", 0.9133, 0.0933, 0.0558], ["Si", 0.9052, 0.9411, 0.3705], ["Si", 0.4902, 0.2668, 0.4161], ["Si", 0.5488, 0.0302, 0.4163], ["O", 0.2486, 0.5777, 0.0817], ["Si", 0.0806, 0.903, 0.7915], ["O", 0.4344, 0.2373, 0.2942], ["O", 0.1286, 0.3816, 0.1296], ["O", 0.8855, 0.9345, 0.5034], ["O", 0.0279, 0.5593, 0.0574], ["O", 0.4302, 0.9252, 0.0181], ["O", 0.6038, 0.4102, 0.9795], ["O", 0.8218, 0.6399, 0.0601], ["O", 0.163, 0.3489, 0.7292], ["O", 0.7995, 0.9285, 0.2897], ["O", 0.2082, 0.0703, 0.3525], ["O", 0.2469, 0.8043, 0.0707], ["O", 0.4969, 0.7217, 0.1591], ["O", 0.5786, 0.3717, 0.4026], ["Si", 0.0278, 0.3662, 0.4574], ["O", 0.4125, 0.4025, 0.1364], ["O", 0.5661, 0.7518, 0.3726], ["Si", 0.9375, 0.6319, 0.128], ["Si", 0.2831, 0.1418, 0.9958], ["O", 0.7558, 0.0119, 0.8729], ["O", 0.5511, 0.8494, 0.7742], ["O", 0.9796, 0.765, 0.1387], ["O", 0.9912, 0.8322, 0.3527], ["O", 0.0961, 0.9429, 0.2018], ["O", 0.9976, 0.944, 0.6899], ["O", 0.1277, 0.7853, 0.7206], ["O", 0.6696, 0.3937, 0.1931], ["O", 0.322, 0.2018, 0.111], ["O", 0.3929, 0.1305, 0.9136], ["O", 0.7567, 0.1269, 0.2088], ["O", 0.6097, 0.9354, 0.499], ["O", 0.1796, 0.0699, 0.5941], ["Si", 0.8451, 0.4771, 0.7459], ["Si", 0.7972, 0.6641, 0.5886], ["O", 0.6837, 0.7365, 0.5635], ["O", 0.3463, 0.7355, 0.7419], ["O", 0.173, 0.4435, 0.9241], ["O", 0.8221, 0.5593, 0.8538], ["Si", 0.6267, 0.4559, 0.3076], ["O", 0.59, 0.0051, 0.2887], ["Si", 0.7617, 0.6521, 0.9344], ["Si", 0.0547, 0.2979, 0.2066], ["Si", 0.7039, 0.9986, 0.214], ["Dy", 0.2303, 0.2457, 0.5631], ["O", 0.9817, 0.4922, 0.7096], ["O", 0.5507, 0.2122, 0.7748], ["O", 0.7723, 0.7843, 0.8926], ["O", 0.0835, 0.3395, 0.3354], ["Dy", 0.4971, 0.5429, 0.0566], ["O", 0.4697, 0.7787, 0.5732], ["O", 0.0227, 0.2494, 0.5261], ["Si", 0.1093, 0.4682, 0.6731], ["Si", 0.4845, 0.681, 0.2866], ["O", 0.4131, 0.0117, 0.4222]]}, "structure_after_r2scan": {"lattice_angstrom": [[11.654, -0.063, 0.111], [-0.063, 11.771, -0.064], [0.111, -0.064, 11.93]], "sites_fractional": [["Dy", 0.9481, 0.085, 0.5865], ["O", 0.5466, 0.2273, 0.1084], ["O", 0.5357, 0.5559, 0.2692], ["O", 0.7564, 0.258, 0.0288], ["O", 0.3608, 0.6783, 0.3466], ["O", 0.1927, 0.9846, 0.796], ["Si", 0.8633, 0.5485, 0.378], ["Dy", 0.7285, 0.191, 0.8151], ["O", 0.1981, 0.5694, 0.7016], ["Si", 0.8447, 0.1921, 0.1136], ["O", 0.1872, 0.2186, 0.9225], ["O", 0.1568, 0.6821, 0.4829], ["Si", 0.2201, 0.3349, 0.857], ["Si", 0.2698, 0.0327, 0.6921], ["O", 0.3296, 0.1612, 0.7095], ["O", 0.793, 0.0871, 0.674], ["O", 0.6296, 0.6374, 0.9663], ["Si", 0.0956, 0.0624, 0.2776], ["O", 0.0161, 0.8797, 0.9009], ["O", 0.334, 0.9472, 0.2196], ["Si", 0.2808, 0.6927, 0.0002], ["Dy", 0.7509, 0.9027, 0.7339], ["O", 0.9169, 0.4386, 0.4373], ["O", 0.2451, 0.8646, 0.4094], ["Dy", 0.8665, 0.9322, 0.9944], ["Si", 0.0647, 0.812, 0.2367], ["O", 0.1609, 0.7224, 0.2654], ["O", 0.7293, 0.5268, 0.3641], ["O", 0.9229, 0.5826, 0.2594], ["O", 0.3864, 0.2893, 0.5017], ["O", 0.5698, 0.1607, 0.4504], ["O", 0.9215, 0.2927, 0.1776], ["O", 0.2299, 0.0213, 0.0329], ["O", 0.1242, 0.4319, 0.5388], ["Si", 0.4219, 0.2131, 0.8063], ["Si", 0.6398, 0.3257, 0.0744], ["O", 0.4111, 0.6839, 0.9605], ["O", 0.7723, 0.5388, 0.6441], ["O", 0.8768, 0.65, 0.4739], ["Si", 0.2355, 0.7274, 0.3821], ["Si", 0.1486, 0.4893, 0.0516], ["O", 0.0975, 0.1689, 0.1977], ["Si", 0.4243, 0.2708, 0.1642], ["O", 0.8165, 0.3476, 0.764], ["O", 0.3757, 0.949, 0.6727], ["O", 0.1948, 0.6814, 0.8947], ["Si", 0.315, 0.9262, 0.0851], ["Dy", 0.0188, 0.7881, 0.5551], ["O", 0.9799, 0.0544, 0.3602], ["O", 0.3579, 0.3368, 0.8326], ["Dy", 0.5666, 0.8176, 0.9871], ["Si", 0.3042, 0.9731, 0.3485], ["Si", 0.2219, 0.6908, 0.7629], ["Si", 0.5836, 0.8011, 0.4953], ["O", 0.8702, 0.746, 0.6662], ["Si", 0.4429, 0.8308, 0.696], ["O", 0.6971, 0.9253, 0.1001], ["O", 0.9181, 0.1015, 0.0464], ["Si", 0.9017, 0.9364, 0.3741], ["Si", 0.4859, 0.2651, 0.4116], ["Si", 0.5492, 0.0304, 0.4141], ["O", 0.2545, 0.5768, 0.0758], ["Si", 0.0801, 0.901, 0.7872], ["O", 0.426, 0.2295, 0.2944], ["O", 0.1347, 0.3807, 0.1309], ["O", 0.8791, 0.9283, 0.5057], ["O", 0.0299, 0.5575, 0.062], ["O", 0.4332, 0.9298, 0.0198], ["O", 0.5966, 0.409, 0.9827], ["O", 0.8222, 0.6363, 0.0624], ["O", 0.1608, 0.3481, 0.7301], ["O", 0.7994, 0.928, 0.2896], ["O", 0.2071, 0.073, 0.3566], ["O", 0.2464, 0.8052, 0.0706], ["O", 0.4964, 0.7277, 0.1584], ["O", 0.5705, 0.3738, 0.3936], ["Si", 0.029, 0.3652, 0.4576], ["O", 0.4122, 0.4032, 0.1487], ["O", 0.5709, 0.7551, 0.3697], ["Si", 0.937, 0.6304, 0.1312], ["Si", 0.2796, 0.1422, 0.9939], ["O", 0.7575, 0.0109, 0.8759], ["O", 0.5573, 0.85, 0.7693], ["O", 0.98, 0.7638, 0.1413], ["O", 0.9889, 0.8284, 0.3549], ["O", 0.0942, 0.9433, 0.2068], ["O", 0.9975, 0.9418, 0.6874], ["O", 0.128, 0.7825, 0.7177], ["O", 0.6733, 0.3969, 0.1908], ["O", 0.3176, 0.2057, 0.1067], ["O", 0.3911, 0.1318, 0.911], ["O", 0.7618, 0.1261, 0.2053], ["O", 0.6124, 0.9382, 0.4947], ["O", 0.1822, 0.0664, 0.5939], ["Si", 0.8438, 0.478, 0.7466], ["Si", 0.7951, 0.6618, 0.5904], ["O", 0.6842, 0.7356, 0.5596], ["O", 0.3489, 0.7388, 0.7424], ["O", 0.1695, 0.4422, 0.9243], ["O", 0.824, 0.56, 0.8551], ["Si", 0.6257, 0.4588, 0.3035], ["O", 0.5897, 0.0055, 0.2866], ["Si", 0.7632, 0.651, 0.9386], ["Si", 0.0568, 0.299, 0.2082], ["Si", 0.7065, 0.9981, 0.2135], ["Dy", 0.228, 0.244, 0.5655], ["O", 0.9814, 0.4946, 0.7069], ["O", 0.5524, 0.2132, 0.7731], ["O", 0.772, 0.7837, 0.8979], ["O", 0.0853, 0.3419, 0.3353], ["Dy", 0.4913, 0.5446, 0.0595], ["O", 0.4706, 0.7805, 0.5704], ["O", 0.0223, 0.2472, 0.5237], ["Si", 0.1107, 0.4676, 0.6729], ["Si", 0.4872, 0.6863, 0.2844], ["O", 0.4123, 0.008, 0.4221]]}, "run_times": ["r²SCAN and HSE06 on the channel's crystal in our DFT code (8 atoms): 8 s on 16 vCPUs (Intel Xeon).", "melt, quench and vibrations of the glass with PET-MAD, 6 runs (116 atoms): 1,888 to 2,020 s each on 4 vCPUs (AMD EPYC).", "r²SCAN relaxation of the glass in our DFT code, 6 runs (116 atoms): 242 to 491 s each on 16 vCPUs (AMD EPYC, Intel Xeon).", "levels of the glass in our DFT code, once with HSE06 and twice with dielectric-dependent PBE0, 6 runs (116 atoms): 271 to 498 s each on 16 vCPUs (AMD EPYC, Intel Xeon).", "melt and quench of the insulator on the channel with PET-MAD, 10 runs (296 atoms): 737 to 2,373 s each on 16 vCPUs (AMD EPYC, Intel Xeon).", "r²SCAN relaxation of the stack in our DFT code, 10 runs (392 atoms): 191 to 726 s each on 16 vCPUs (AMD EPYC, Intel Xeon)."]}